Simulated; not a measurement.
{"fragment": "CH3C(O)O", "formula": "C2H3O2", "covered_by": "O*, 10 in the cell, or 9.7 a nm²", "face": "Ir(111)", "about": "Part of a network of reactions for the thermal atomic layer deposition of Ir on itself. The slab was cut from the crystal at rev-vdW-DF2's lattice (a = 3.859 Å), and is 11.1 Å thick, with its lowest 67% of atoms held. In rev-vdW-DF2's tests of this slab with Cl, CO and an adatom, a finer k-mesh than the energies' moved an energy of adsorption by up to 0.02 eV (1.0%), a wider cell (where the site was the same) by 0.05 eV (2.3%), and more held layers by 0.06 eV (2.9%), where the percentages are of those energies' mean size.", "method": "Plane-wave PAW DFT in our DFT code. rev-vdW-DF2 made the structures and vibrations, from starts that learned potentials proposed, and r²SCAN+rVV10, optB88-vdW and RPBE are single points on those structures. optB88-vdW is close kin to rev-vdW-DF2, so their agreement shows little. RPBE has no dispersion, so it binds large fragments too weakly, to the slab and to each other. A star marks what is adsorbed. Energies are electronic, with no zero-point energy unless they say so. PET-MAD ran with D3 dispersion. The slab is Ir96, with its lowest 64 atoms held, in a cell of 1.03 nm² by 30 Å, with a dipole correction. Its k-mesh is 2×2 shifted for structures and 3×3 shifted for energies, which are extrapolated from a Gaussian smearing of 0.2 eV. Each energy had a search for lower electronic states. rev-vdW-DF2's also tested for a magnet, and the other methods have spin only where it found one. In a bond or a structure the slab's atoms are marked (s) and the layer's (l), and z is from the slab's highest atom under the layer alone. Atoms count as bonded within 1.22 times the sum of their covalent radii plus 0.1 Å, and hollows of different stacking aren't told apart. Wavenumbers are with the slab held still, so by the reduced mass the stretch of a bond to one of its atoms is too low, by up to about half where that atom is much the lighter. The layer is held still too, so the stretch of a heavy atom's bond to one of its light atoms can be several times too low. The layer's copies are spectators, and whatever the equation names is added to them. Every structure has that same count, which stay whole on the slab but are arranged anew, and its energy is taken against the layer alone, as its own search arranged it, which needn't be the lowest way. What is added can squeeze the spectators into the rest of a small cell, which can cost more than on a wide face at this coverage. Only a metal atom that is added, bare or in a complex, may bond to spectators, and not if one of its ligands is their like. Any other bond to one counts as another species, and so as another step. Whether such a layer would form, or last at a process's temperature, isn't tested here.", "the_layer_alone_in_rev-vdW-DF2": {"copies_by_their_bonds": {"O to 3 Ir": 10}}, "known_errors": ["Against 9 binding energies of H, O and small molecules on Ru, Rh and Ir, derived from measurements, the mean absolute error was 0.33 eV (29% of the mean size) in rev-vdW-DF2, 0.49 (43%) in r²SCAN+rVV10, 0.33 (29%) in optB88-vdW and 0.29 (25%) in RPBE. In rev-vdW-DF2, all of them were too strong. RPBE's error is mostly that of NH₃ and two alkanes, which it binds too weakly or not at all. In rev-vdW-DF2, 7 differences between them of over 0.2 eV (0.61 on average) were 25% off, and 100% had the right sign. So rev-vdW-DF2 missed our pass mark (0.2 eV and 25%, with differences under 50% off and 85% right in sign). Trends between faces are barely tested. No measured case had a halogen, a precursor or a large ligand, or was on Mo or a compound.", "That check is of clean faces. Among spectators only two values were checked, water's binding among O on Ru and CO's barrier to burning among O on Rh (with 0.44 of a layer, against the measured 0.5), and the mean absolute error was 0.18 eV (20% of the mean size) in rev-vdW-DF2, 0.33 (37%) in r²SCAN+rVV10, 0.18 (21%) in optB88-vdW and 0.27 (30%) in RPBE. These are too few for a pass.", "A lower arrangement may exist. A fragment that is no step's reactant has seldom had such a start.", "Of 161 random states and tops on covered faces, a search twice as long from another seed found one lower by over 0.1 eV for 29 (18%), by 1.12 eV at most, and only a higher one for 25. It found one for 1 of the 2 that had none.", "In 14 random cases with no spin in the narrower cells, VASP's r²SCAN+rVV10 gave the saddles' heights over their two ends within 0.008 eV of this program's on average (1.0% of their mean size), and 0.04 eV at worst."], "search": "The learned potential PET-MAD relaxed 56 starts, and then 32 changes to the lowest. Another learned potential relaxed the lowest again. DFT relaxed 4 of the proposed structures.", "reaction": "2 CH4(g) + 2 H2O(g) → CH3C(O)O* + 4.5 H2(g)", "its_energy_eV": {"covered": {"rev-vdW-DF2": 2.12, "r²SCAN+rVV10": 2.14, "optB88-vdW": 2.01, "RPBE": 3.4, "range": "1.39 eV, 57% of their mean size (0.13 eV without RPBE)", "signs": "agree"}, "clean": {"rev-vdW-DF2": 1.37, "r²SCAN+rVV10": 1.43, "optB88-vdW": 1.25, "RPBE": 2.5}}, "rise_from_the_clean_face_eV": {"rev-vdW-DF2": 0.75, "r²SCAN+rVV10": 0.72, "optB88-vdW": 0.77, "RPBE": 0.9, "range": "0.18 eV, 23% of their mean size (0.05 eV without RPBE)", "signs": "agree"}, "in_rev-vdW-DF2": {"bonded": "O to 1 Ir (×2)", "bonded_on_the_clean_face": "O to 1 Ir (×2)", "bonds_to_the_slab_Å": {"O6–Ir(s)": [2.1], "O7–Ir(s)": [2.1]}, "own_bonds_Å": {"C1–H2": 1.09, "C1–H3": 1.1, "C1–H4": 1.1, "C1–C5": 1.5, "C5–O6": 1.28, "C5–O7": 1.28}, "bader_charge_e": -0.4, "bader_charges_e": {"C1": 0.04, "H2": 0.05, "H3": 0.06, "H4": 0.06, "C5": 1.51, "O6": -1.06, "O7": -1.06}, "work_function_eV": {"the_layer_alone": 6.36, "with_it": 5.53}, "wavenumbers_cm-1": "51 61 118 164 179 247 290 548 589 666 935 1007 1021 1340 1368 1395 1427 1460 2964 3038 3079", "to_the_nearest_spectators_Å": ["O7–O(l) 3.18", "O6–O(l) 3.18", "O6–O(l) 3.37"], "structure_Å": "C1 0.00 0.00 4.07; H2 -0.14 -1.01 4.48; H3 -0.87 0.62 4.34; H4 0.90 0.47 4.48; C5 0.08 -0.05 2.57; O6 0.67 0.92 1.99; O7 -0.47 -1.05 2.00; Ir(s) 0.78 1.07 -0.10; Ir(s) -0.55 -1.22 -0.10; O(l) -3.23 0.32 1.24; O(l) -1.90 2.63 1.24; O(l) 3.47 2.65 1.26"}, "run_times": ["a search for a fragment's layers with the learned potential PET-MAD (114 atoms): 1,346 s on 16 vCPUs (AMD EPYC).", "anneals by molecular dynamics, and relaxations with a learned potential, and not DFT (106 atoms): 139 s on one shared H100.", "relaxations with a learned potential, and not DFT, 2 runs (106 to 113 atoms): 1 to 2 s each on one shared H100.", "rev-vdW-DF2 relaxation of a slab in our DFT code, 9 runs (106 to 113 atoms): 68 to 1,288 s each on 16 vCPUs (AMD EPYC, Intel Xeon).", "rev-vdW-DF2 single point on a slab in our DFT code, with a search for lower electronic states, 4 runs (106 to 113 atoms): 38 to 743 s each on 16 vCPUs (AMD EPYC).", "a search for a fragment's poses with the learned potential PET-MAD (103 atoms): 243 s on 16 vCPUs (AMD EPYC).", "a search for a fragment's poses among spectators with the learned potential PET-MAD (113 atoms): 347 s on 16 vCPUs (AMD EPYC).", "r²SCAN+rVV10 single point on a slab in our DFT code, with a search for lower electronic states, 2 runs (106 to 113 atoms): 357 to 569 s each on 16 vCPUs (AMD EPYC, Intel Xeon).", "optB88-vdW single point on a slab in our DFT code, with a search for lower electronic states, 2 runs (106 to 113 atoms): 156 to 203 s each on 16 vCPUs (AMD EPYC, Intel Xeon).", "RPBE single point on a slab in our DFT code, with a search for lower electronic states, 2 runs (106 to 113 atoms): 98 to 174 s each on 16 vCPUs (AMD EPYC, Intel Xeon).", "rev-vdW-DF2 force constants of an adsorbate by finite differences in our DFT code, 2 runs (113 atoms): 461 to 863 s each on 16 vCPUs (AMD EPYC)."]}